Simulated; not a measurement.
{"formula": "Ba2As2O7", "space_group": "P-1", "property": "orbital make-up of the electronic states", "method": {"name": "r²SCAN, with Löwdin's projections of the states", "program": "our DFT code", "known_error": "In our tests on 61 crystals, our DFT code and VASP agreed within 0.05 eV on a centre and 1 point on a share nine times in ten, but another choice of orbitals often changes a share by 10 to 60% of itself, and typically moves a centre by 0.1 eV, or by 0.3 for an early metal's d and 0.7 for a metal's p."}, "notes": ["Our DFT code projects the states on free atoms' orbitals, made orthogonal by Löwdin's method, and our own script averages over energy, so counts and shares are approximate.", "A shell's centre is the mean energy of the middle 80% of its filled states, over all its element's atoms, and its marks are the means around their 10% and 90% points. Its count includes its share of the bonds, so a formally empty shell has one too.", "What a shell has below the lowest energy that is counted, as in the 2s bands of N, O and F, is left out, so its count can be short.", "Energies are from the valence-band top, and states are counted down to −12 eV, or −17 for Ba 5p and As 4s. A shell may have gaps between its marks, so its centre is a mean and needn't be a level. Weight in a distant band can pull a mark far out, and the centre too.", "The shares of the highest filled and the lowest empty state are means over any states that are degenerate with them. Those within 0.3 eV can differ, since a flatter band nearby can outweigh that state.", "The empty d shell of Ba is projected on for the shares, and not for the counts.", "The d shell of Ba is wide enough to take in part of the neighbours' states, so its weight in the filled states can be too high.", "These states are calculated without spin–orbit coupling, which would split Ba 5p.", "The remaining notes are on the crystal's structure and ground state.", "The gap in r²SCAN is typically 20 to 30% too narrow, by our tests."], "caution": "Some of these results are doubtful; see the notes after them.", "structure": {"cell": {"a": 7.419, "b": 7.428, "c": 13.404, "alpha": 86.84, "beta": 82.93, "gamma": 89.55}, "sites": [["Ba", "2i", 0.1249, 0.1494, 0.3615], ["Ba", "2i", 0.2667, 0.2637, 0.6524], ["Ba", "2i", 0.2848, 0.8294, 0.8606], ["Ba", "2i", 0.3334, 0.5864, 0.1565], ["As", "2i", 0.1936, 0.3408, 0.9135], ["As", "2i", 0.2014, 0.0743, 0.1075], ["As", "2i", 0.2012, 0.6826, 0.4105], ["As", "2i", 0.3995, 0.7323, 0.6044], ["O", "2i", 0.025, 0.0139, 0.1925], ["O", "2i", 0.0237, 0.8156, 0.4474], ["O", "2i", 0.0318, 0.4262, 0.8502], ["O", "2i", 0.0868, 0.2072, 0.019], ["O", "2i", 0.1324, 0.5069, 0.3535], ["O", "2i", 0.2553, 0.8939, 0.6461], ["O", "2i", 0.285, 0.5986, 0.5234], ["O", "2i", 0.3047, 0.9036, 0.0495], ["O", "2i", 0.319, 0.4993, 0.9573], ["O", "2i", 0.3343, 0.2017, 0.846], ["O", "2i", 0.3388, 0.21, 0.1601], ["O", "2i", 0.3619, 0.802, 0.3381], ["O", "2i", 0.4075, 0.1992, 0.4615], ["O", "2i", 0.422, 0.5827, 0.7006]], "relaxed_in": "r²SCAN", "starting_structure": "a calculated one from the Materials Project"}, "values": {"filled_shells": {"Ba 5p": {"electrons_per_atom": 5.9, "centre_eV": -9.86, "lower_mark_eV": -10.1, "upper_mark_eV": -8.6}, "As 4s": {"electrons_per_atom": 0.5, "centre_eV": -7.82, "lower_mark_eV": -9.7, "upper_mark_eV": -6.2}, "As 4p": {"electrons_per_atom": 1.2, "centre_eV": -4.09, "lower_mark_eV": -6.6, "upper_mark_eV": -2.3}, "O 2p": {"electrons_per_atom": 5.1, "centre_eV": -1.84, "lower_mark_eV": -5.5, "upper_mark_eV": -0.4}}, "shares_within_0.3_eV_of_the_valence_band_top_percent": {"O 2p": 96, "Ba 5d": 2, "the rest": 2}, "shares_within_0.3_eV_of_the_conduction_band_bottom_percent": {"O 2p": 22, "As 4s": 18, "As 4p": 3, "Ba 5d": 1, "the rest": 56}, "shares_of_the_highest_filled_state_percent": {"O 2p": 97, "Ba 5d": 1, "the rest": 2}, "shares_of_the_lowest_empty_state_percent": {"O 2p": 19, "As 4s": 16, "As 4p": 2, "Ba 5d": 1, "the rest": 62}}, "ground_state": {"method": "r²SCAN", "program": "our DFT code", "energy_above_hull_meV_per_atom": 0, "magnetic_order": "none"}, "notes_on_the_results": {"notes": ["The highest energy at which Ba 5p holds most of the states is −9.63 eV, and the next band begins 0.70 eV above that.", "The rest of the states lies in shells that aren't named, such as most elements' outer s, or in no orbital, as between the atoms. At the conduction-band bottom it is so large that the named shells are a poor description. Most metals' empty p shells aren't projected on, so their neighbours' counts and shares take in part of that weight."]}, "run_times": {"this_property": ["Our DFT code, r²SCAN single point with density of states, 2 runs (44 atoms, 48 k-points, 320-point k-mesh for the density of states): 4.0 to 6.0 min each on 16 vCPUs (AMD EPYC).", "Of these, the runs added for the analysis of the shells (methods run: r²SCAN) used 64 vCPU-minutes.", "Of these, the runs added for the analysis of the band edges (methods run: r²SCAN) used 97 vCPU-minutes.", "A calculation may also rest on runs that weren't added for it."]}}